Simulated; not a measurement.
{"formula": "KSmSe2", "space_group": "R-3m", "property": "lattice thermal conductivity", "of": {"temperature_K": 300}, "method": {"name": "the phonons' Boltzmann equation with three-phonon, four-phonon and isotope scattering, and wave-like tunnelling between branches, on forces from r²SCAN+rVV10", "program": "Our DFT code, phono3py 4.13 and FourPhonon 1.3, with our own scripts for the force constants", "known_error": "In our test of r²SCAN near 300 K on 44 crystals that are bonded in three dimensions, it lay typically 13% above single crystals' measured values and 50% above polycrystals', and one in ten was off by a factor of 2."}, "notes": ["The crystal is taken as perfectly ordered, and any mixing of its elements on one kind of site, as in a solid solution, would usually lower the conductivity, and greatly if their masses differ widely.", "The conductivity is a mean over directions, for the perfect lattice as it is at 0 K, whether or not that survives to this temperature.", "The force constants were fitted to the forces in 108 randomly displaced supercells, with Born charges found by perturbation theory in our DFT code with r²SCAN.", "The strongest bonds set the cubic forces' share, which says little of a loosely held atom.", "The carriers' medians are weighted by the heat that each mode carries, and that of the free path needn't be the product of the other two. These medians follow whichever modes still carry the heat, so more scattering can raise them.", "The carriers' speed along a direction is only its part that way, and the figures that name no direction are of the mean.", "Branches are counted from the lowest at each wavevector.", "The phonons' mesh has 3,969 wavevectors, and a listed mode's share of the heat is that of all its equivalent wavevectors together. The modes nearest Γ also stand for the longer waves that the mesh misses, so their shares, and those of the lowest frequencies, depend on the mesh.", "Tunnelling between branches is in the conductivity, and is left out of the shares of the heat and of the medians.", "The grains' walls are taken to scatter every phonon. The values by axis within one grain include tunnelling.", "The 4f levels of Sm, which scatter phonons and hold heat in a real crystal, are left out.", "Wavevectors q are in the reciprocal axes of the conventional cell.", "Our tests of these vibrations against measurement had no crystal with a partly filled 4f shell in the core.", "The remaining notes are on the crystal's structure and ground state.", "Sm is calculated as trivalent, with its 4f electrons held in the core, so their moment and levels are left out. Its PAW file is pslibrary's, regenerated with an added f projector that was set by agreement with VASP.", "Sm's empty 4f level may really lie below the conduction band, and narrow the gap.", "The gap in r²SCAN+rVV10 is usually too narrow, unless a real 4f level lies inside it."], "caution": "Some of these results are doubtful; see the notes after them.", "values": {"conductivity_W_per_m_K": 4.1, "conductivity_by_axis_W_per_m_K": {"a": 5.1, "b": 5.1, "c": 2.2}, "isotopically_pure_conductivity_W_per_m_K": 4.3, "conductivity_in_100_nm_grains_W_per_m_K": 3.2, "conductivity_by_axis_within_one_100_nm_grain_W_per_m_K": {"a": 4.0, "b": 4.0, "c": 1.6}, "frequency_below_which_heat_is_carried_in_100_nm_grains_cm-1": {"50%": 70, "90%": 140}, "percent_of_heat_by_the_lowest_three_branches_in_100_nm_grains": 75, "lattice_thermal_diffusivity_mm2_per_s": 3.0, "isochoric_heat_capacity_MJ_per_m3_K": 1.35, "heat_carriers": {"median_free_path_nm": 21, "median_speed_km_per_s": 1.8, "median_lifetime_ps": 12, "percent_of_heat_capacity_that_carries_half_the_heat": 5.7}, "heat_carriers_along_the_best_direction": {"median_speed_km_per_s": 1.5, "median_lifetime_ps": 12, "percent_of_heat_capacity_that_carries_half_the_heat": 3.5}, "heat_carriers_along_the_worst_direction": {"median_speed_km_per_s": 0.96, "median_lifetime_ps": 12, "percent_of_heat_capacity_that_carries_half_the_heat": 2.2}, "frequency_below_which_heat_is_carried_cm-1": {"50%": 65, "90%": 133}, "percent_of_heat_by_frequency_cm-1": {"0 to 20": 10, "20 to 40": 14, "40 to 60": 19, "60 to 80": 25, "80 to 100": 13, "100 to 120": 5, "120 to 140": 6, "140 to 160": 4, "over 160": 4}, "percent_of_heat_by_branch": {"1": 22, "2": 29, "3": 29, "4": 3, "5": 4, "6": 2, "7 to 12": 11}, "modes_that_carry_the_most_heat": [{"branch": 3, "at": "q = (1/21, 0, 0)", "equivalent_wavevectors": 6, "frequency_cm-1": 18, "speed_km_per_s": 4.2, "lifetime_ps": 43, "percent_of_heat": 1.7}, {"branch": 2, "at": "q = (1/21, 0, 1/3)", "equivalent_wavevectors": 6, "frequency_cm-1": 14, "speed_km_per_s": 2.3, "lifetime_ps": 130, "percent_of_heat": 1.5}, {"branch": 1, "at": "q = (0, 1/21, 1/3)", "equivalent_wavevectors": 6, "frequency_cm-1": 15, "speed_km_per_s": 2.3, "lifetime_ps": 130, "percent_of_heat": 1.5}, {"branch": 2, "at": "q = (1/21, 0, 0)", "equivalent_wavevectors": 6, "frequency_cm-1": 11, "speed_km_per_s": 2.6, "lifetime_ps": 71, "percent_of_heat": 1.1}, {"branch": 3, "at": "q = (0, 0, 1/3)", "equivalent_wavevectors": 2, "frequency_cm-1": 17, "speed_km_per_s": 3.5, "lifetime_ps": 80, "percent_of_heat": 0.9}, {"branch": 1, "at": "q = (1/21, 0, 1/3)", "equivalent_wavevectors": 6, "frequency_cm-1": 13, "speed_km_per_s": 2.0, "lifetime_ps": 95, "percent_of_heat": 0.8}, {"branch": 3, "at": "q = (1/21, 1/21, 0)", "equivalent_wavevectors": 6, "frequency_cm-1": 31, "speed_km_per_s": 4.0, "lifetime_ps": 24, "percent_of_heat": 0.7}, {"branch": 2, "at": "q = (2/21, 0, 1/3)", "equivalent_wavevectors": 6, "frequency_cm-1": 21, "speed_km_per_s": 2.0, "lifetime_ps": 98, "percent_of_heat": 0.7}], "heat_capacity_weighted_anharmonic_linewidth_percent_of_frequency": 1.1, "cubic_forces_at_classical_thermal_displacements_percent_of_harmonic": 21, "four_phonon_percent_of_heat_carrying_phonons_scattering": 11, "tunnelling_percent_of_conductivity": 2}, "structure": {"cell": {"a": 4.254, "c": 22.691}, "sites": [["K", "3a", 0, 0, 0], ["Sm", "3b", 0, 0, 0.5], ["Se", "6c", 0, 0, 0.2373]], "relaxed_in": "r²SCAN+rVV10", "starting_structure": "a calculated one from the Materials Project"}, "ground_state": {"method": "r²SCAN+rVV10", "program": "our DFT code", "energy_above_hull_meV_per_atom": 0, "magnetic_order_without_4f_moments": "none"}, "notes_on_the_results": {"notes": ["The conductivity would be 16% higher without four-phonon scattering, and 2% lower in the relaxation-time approximation.", "Our own correction for the longest sound waves, which phono3py's mesh samples poorly, gives 4% of the conductivity.", "By the fitted force constants, the lowest optical mode at Γ is 99 cm⁻¹, moving the atoms mostly perpendicular to c, with 61% of its kinetic energy on K and 35% on Sm; and the lowest mode of the waves that double the cell, at q = (0, 0, 3/2), is 36 cm⁻¹, moving the atoms mostly perpendicular to c, with 58% of its kinetic energy on Sm and 42% on Se. Under 40 cm⁻¹ the fit can be off by tens of cm⁻¹, and can hide a weak instability. A mode can be low because its atoms are heavy, so these shares needn't show which atom is held most loosely.", "A separate calculation of its harmonic spectrum, by frozen waves, found no imaginary mode at its own wavevectors."]}, "run_times": {"this_property": ["Drawing of randomly displaced supercells: 1 s on 4 vCPUs (AMD EPYC).", "Our DFT code, r²SCAN+rVV10 single point, 60 runs: from 9 s (32 atoms, 6 k-points) to 33 s (32 atoms, 18 k-points) on 16 vCPUs (AMD EPYC), summing to 14 min.", "Our DFT code, r²SCAN+rVV10 single point, 52 runs: from 12 s (16 atoms, 12 k-points) to 30 s (24 atoms, 2×2×2 k-mesh) on 4 vCPUs (AMD EPYC), summing to 17 min.", "Our DFT code, r²SCAN DFPT permittivity and Born charges with their ground state (4 atoms, 196 k-points, 256-point k-mesh for the field's response in a reduced basis, 672-point k-mesh for the sum of the electric susceptibility): 3.0 min on 4 vCPUs (AMD EPYC).", "phono3py and FourPhonon, phonon Boltzmann transport with three-phonon scattering and randomly sampled four-phonon processes, after a fit of force constants to given forces (4 atoms, 3,969 three-phonon q-points): 3.1 min on 16 vCPUs (Intel Xeon).", "Together these used 5.9 vCPU-hours."]}}